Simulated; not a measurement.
{"formula": "NiIrZnGa", "space_group": "F-43m", "property": "optical response and colour of a metal", "method": {"name": "r²SCAN", "program": "dft", "known_error": "In our tests on 21 metals, its reflectance near 633 nm missed the measured one by 4 percentage points in the median, but by 19 to 28 in copper, TiN and AuAl₂, and in an earlier test by 38 in VN."}, "notes": ["The spectrum is that of independent particles, without local fields or spin–orbit coupling. The free electrons' damping isn't calculated, but taken as 0.1 eV. The transitions between bands are smeared by 0.1 eV, and their lifetimes, which would smooth peaks and dips, are left out.", "A reflectance is a flat surface's at normal incidence, and the colour is that of its mirror reflection in daylight. They and ε are means over polarisations. The film is free-standing and has that mean ε, and the sunlight is AM1.5G. The sphere is far smaller than the wavelength, and a value for a range is a mean over photon energy.", "These are the figures of the magnetic order that is given, and can change much with that order. The plasma energy and colour can be far off if the moments are false.", "The lowest plasmon is taken as the first energy at which ε₁ rises through zero with an ε₂ under 2, or under 5 if that zero is sharp. The strongest peak of energy loss can lie far higher. Over 8 eV ε₁ often grazes zero, so the plasmon can be many eV wide, and another zero could have counted. Its energy hasn't been tested against measurement."], "caution": "The crystal's structure or ground state is in some doubt; see the notes after the results.", "values": {"unscreened_plasma_energy_of_free_electrons_eV": 5.91, "lowest_plasmon_eV": 19.36, "interband_onset_eV": null, "reflectance_percent": {"450 nm": 49, "550 nm": 52, "633 nm": 54, "650 nm": 54}, "permittivity_at_633_nm": {"ε1": -2.2, "ε2": 17}, "interband_ε2": {"0.5 eV": 46, "0.75 eV": 31, "1 eV": 22, "1.25 eV": 18, "1.5 eV": 17, "2 eV": 17, "3 eV": 11, "5 eV": 5.9}, "plasmonic_quality_−ε1/ε2_at_633_nm": 0.13, "colour_CIELAB": {"L*": 78, "a*": 0, "b*": 4, "C*": 4}, "sunlight_absorbed_by_an_opaque_piece_percent": 39, "daylight_through_a_10_nm_film_percent": 28, "absorption_of_a_small_sphere_in_water_um2_per_um3": {"400 to 700 nm": 19, "700 to 1350 nm": 6.5}, "mean_interband_ε2_from_800_to_2500_nm": 25}, "structure": {"cell": {"a": 5.903}, "sites": [["Ni", "4a", 0, 0, 0], ["Ir", "4b", 0.5, 0.5, 0.5], ["Zn", "4c", 0.25, 0.25, 0.25], ["Ga", "4d", 0.75, 0.75, 0.75]], "relaxed_in": "r²SCAN", "starting_structure": "a calculated one from the Alexandria database"}, "ground_state": {"method": "r²SCAN", "program": "dft", "energy_above_hull_meV_per_atom": 10, "magnetic_order": "ferromagnetic", "kind_of_order_is_decided_in_this_method": false}, "notes_on_the_results": {"notes": ["The mean ε₁ first rises through zero at 3.82 eV, but with an ε₂ of 6.9 that is too damped to count as a plasmon. The lowest zero that is sharp, or has little loss, is the plasmon at 19.36 eV.", "Up to 8 eV, the mean ε₂ of the transitions between bands has a local peak of 10 at 5.6 eV. It is already over 1 at 0.3 eV, the lowest energy that is looked at, so no onset is given. A clear window, in which it stays under 1 just above the plasmon, is looked for only where the plasmon lies under 5 eV.", "Between 0.5 and 5 eV, a small sphere of it in water absorbs with its most prominent peak at 3.78 eV, where its cross-section for each volume is 47 μm² per μm³ and ε is −0.19 + 7.0i. The sphere's plasmon needs ε₁ near −3.5 and a small ε₂.", "The remaining notes are on the crystal's structure and ground state.", "The magnetic order is undecided, since the lowest states are too close to rank with confidence. DFT often gives a metal weak moments that the real one lacks, so this one's may not be real."]}, "run_times": {"this_property": ["r²SCAN single point with independent-particle optics (4 atoms, 16×16×16 k-mesh, 59 bands, k·p interpolation between the k-points, spin-polarised): 88 s on 4 vCPUs (AMD EPYC)."]}}